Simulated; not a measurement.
{"formula": "CdSe", "space_group": "P6_3mc", "property": "point defect", "of": {"defect": "interstitial Se"}, "method": {"name": "r²SCAN+rVV10 supercell at one k-point, searched from several starting structures in PBEsol, corrected for its size, and set against HSE06's band edges, with the energies of the states that are stable or nearly so from a larger supercell of 96 atoms", "program": "VASP 6.6.1, with our DFT code for the band edges and the permittivity, and pydefect 0.10.1 for the correction", "known_error": "This sort of defect wasn't checked systematically, but donors' levels deeper than 0.1 eV were 0.4 eV from measured ones on average, and anion vacancies' 0.6 eV; formation energies were 0.5 eV off for Schottky and Frenkel pairs, nearly all in halides, and a like calculation of neutral oxygen vacancies was 0.8 eV off; those tests had no larger supercell."}, "notes": ["Charges from +2 to −2 were calculated, in a supercell of 48 atoms whose images lie 11.1 Å apart. There, at one mean-value k-point, away from Γ, VASP relaxed 19 defect structures with PBEsol, and then, with r²SCAN+rVV10, the best at each charge that the defect held. A relaxation stops, often at its first step in the second functional, once it is predicted to gain under 4 meV more in the first or 8 meV in the second, and that gain is counted. One that runs out of steps may have up to 50 meV left. The size correction (after Kumagai and Oba) uses a static permittivity of 9.4 to 9.9 by axis.", "Each charge's spin was chosen in PBEsol, at a k-point that splits degenerate levels, so a higher one may be the true one. Only the nearest neighbours are listed, so longer bonds may be left out."], "caution": "The crystal's structure or ground state is in some doubt; see the notes after the results.", "structure": {"cell": {"a": 4.317, "c": 7.042}, "sites": [["Cd", "2b", "1/3", "2/3", 0], ["Se", "2b", "1/3", "2/3", 0.3757]], "relaxed_in": "r²SCAN+rVV10", "starting_structure": "a measured one from the Crystallography Open Database"}, "values": {"host_band_gap_eV": 1.58, "stable_charges": [1, 0], "transition_levels": [{"charges": "+1/0", "above_valence_band_eV": 0.45, "below_conduction_band_eV": 1.14}], "formation_energy_with_fermi_level_at_valence_band_top_eV": {"+2": 1.01, "+1": 1.0, "0": 1.45, "-1": 3.83, "-2": 5.27}, "formation_energy_with_fermi_level_in_mid_gap_eV": 1.45, "growth_for_these_energies": {"favours_the_defect": "most", "chemical_potentials_from_elements_at_0_K_eV": {"Se": 0.0}, "in_equilibrium_with": ["elemental Se"]}, "opposite_growth": {"chemical_potentials_from_elements_at_0_K_eV": {"Se": -1.45}, "in_equilibrium_with": ["elemental Cd"], "adds_to_formation_energy_eV": 1.45}, "unpaired_electrons": {"+1": 1, "0": 0}, "capture_of_a_carrier": {"charge_before": 1, "captures": "electron", "zero_phonon_line_eV": 1.14, "relaxation_energy_eV": 0.32, "mean_phonon_energy_meV": 18, "huang_rhys_factor": 17.5, "classical_barrier_to_nonradiative_capture_eV": 0.52, "emission_peak_if_radiative_eV": 0.82, "emission_width_at_300_K_eV": 0.31}}, "ground_state": {"method": "r²SCAN+rVV10", "program": "our DFT code", "energy_above_hull_meV_per_atom": 0, "magnetic_order": "none"}, "notes_on_the_results": {"notes": ["Aligned by the mean electrostatic potential, HSE06's valence-band top lies 0.27 eV below r²SCAN+rVV10's, and its conduction-band bottom 0.24 eV above r²SCAN+rVV10's, whose gap is 1.07 eV with the supercell's settings. Unless it is said below, a deep level stays put while those edges move, so its depth changes by that edge's shift.", "With r²SCAN+rVV10, VASP also relaxed the states that are stable or nearly so in a larger supercell, of 96 atoms whose images lie 14.1 Å apart, and corrected them likewise. That changed their energies by +0.06 eV at +2, −0.01 eV at +1 and +0.01 eV at 0. The results include those changes, while the structures, the relaxation that follows a capture and any other state's energy are the first cell's. Counting from the valence-band top, the first cell alone gave (+2/+1) at 0.06 eV; (+1/0) at 0.42 eV.", "No negative state was found to be stable in the gap (though the crossing (0/−2) lies only 0.33 eV inside the conduction band).", "At a charge of 0, it has 1 Se at 2.40 Å and 2 Cd at 2.60 to 2.69 Å, and one Se atom has moved 1.3 Å away from it. At a charge of +1, with one unpaired electron and 71% of the atoms' spin on two Se, it has 1 Se at 2.34 Å and 2 Cd at 2.67 to 2.85 Å, and one Se atom has moved 1.3 Å away from it.", "At a charge of +2 it or the atoms near it can rearrange, but the best such structure that was found misses being stable by 0.01 eV where it comes nearest: it has 2 Se at 2.38 to 2.43 Å and 1 Cd at 2.75 Å, and one Se atom has moved 1.0 Å off its site.", "At a charge of +1 the defect can capture an electron from the conduction-band bottom, which frees 1.14 eV. The atoms then move, by 6.6 amu^½ Å in mass-weighted distance, and give 0.32 eV to phonons, so the emission peaks at 0.82 eV. Of that relaxation, 0.09 eV is the correction for the cell's size, mostly for the ions' polarisation beyond it. The motion and its forces are only those within the cell. By the forces that set off that motion, the phonons' mean energy is 18 meV, and so the Huang–Rhys factor is 17. That makes the band 0.18 eV wide at half its height in the cold, and 0.31 eV at 300 K. The two states' parabolas cross 0.52 eV up, which is the classical barrier to capture without light. Any error in HSE06's gap passes into these energies. Stiff modes rule the phonons' mean energy, so the Huang–Rhys factor is a lower bound. In our tests in GaN, this method's emission peaks were 0.15 to 0.9 eV too low.", "The remaining notes are on the crystal's structure and ground state.", "At its size, the gap in r²SCAN+rVV10 is typically 20 to 40% too narrow, by our tests, and can be under half the real one."]}, "run_times": {"this_property": ["Our DFT code, r²SCAN single point, 2 runs (4 atoms): 6 s (108 k-points) and 7 s (486 k-points) on 4 vCPUs (AMD EPYC).", "Our DFT code, r²SCAN single point with band energies, 3 runs (4 atoms): from 5 s (108 k-points, bands at 3 k-points) to 8 s (108 k-points, bands at 64 k-points) on 4 vCPUs (AMD EPYC), summing to 20 s.", "Our DFT code, HSE06 single point (4 atoms, 196 k-points): 13 s on 16 vCPUs (AMD EPYC).", "Our DFT code, r²SCAN DFPT Γ-point phonons, permittivity and Born charges with their ground state (4 atoms, 245 k-points, 700-point k-mesh for the density and further k-points of its own for the field's response): 83 s on 4 vCPUs (AMD EPYC).", "pydefect, finite-size charge corrections, 20 runs: 2 to 3 s each on 4 vCPUs (AMD EPYC), summing to 52 s.", "Its runs, timed or not, include those on the perfect crystal, and any on an element, but not those behind its hull of competing phases."]}}